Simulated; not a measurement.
{"formula": "BaMnN3", "space_group": "Cmcm", "property": "Bader charges", "method": {"name": "r²SCAN, with Bader's analysis of the density", "program": "our DFT code", "known_error": "In our tests on over 100 crystals, our DFT code's and VASP's mean charges of an element differed by 0.01 e in the median, and by about 0.3 e at most, in perchlorates, where our DFT code's match a calculation with all the electrons."}, "notes": ["Sites are numbered by element in the order of the structure's list, and are given only where an element's atoms differ by 0.05 e or more.", "A range is over the atoms of one site, which the magnetic order or its distortion makes unlike.", "A Bader charge is not an oxidation state: in a salt it's usually smaller, and in an alloy it also counts how the atoms share the space.", "Our own script averages the atoms' charges, and gives any maximum of the density on a bond between two like atoms of a non-metal or metalloid to those atoms.", "Electrons between the atoms, as in an electride, count as an atom's unless the density has a maximum there.", "The remaining notes are on the crystal's structure and ground state.", "r²SCAN can give a metal moments that are too large, or that the real one lacks, and can choose the wrong order."], "caution": "The crystal's structure or ground state is in some doubt; see the notes after the results.", "values": {"mean_charges_e": {"Ba": 1.5, "Mn": 1.37, "N": -0.96}, "charges_of_unlike_sites_e": {"N1": {"from": -1.44, "to": -1.35}, "N2": -0.74}, "mean_basin_volumes_Å3": {"Ba": 24.3, "Mn": 9.6, "N": 13.7}}, "structure": {"cell": {"a": 4.161, "b": 12.606, "c": 5.727}, "sites": [["Ba", "4c", 0, 0.3703, 0.25], ["Mn", "4c", 0, 0.0842, 0.25], ["N", "4a", 0, 0, 0], ["N", "8g", 0.1517, 0.6735, 0.25]], "relaxed_in": "r²SCAN", "starting_structure": "a calculated one from the Alexandria database"}, "ground_state": {"method": "r²SCAN", "program": "our DFT code", "energy_above_hull_meV_per_atom": 9, "magnetic_order": "antiferromagnetic"}, "notes_on_the_results": {"notes": ["The remaining notes are on the crystal's structure and ground state.", "In its magnetic order, a distortion strains the crystal by up to 0.5% and shifts atoms by up to 0.02 Å, which is averaged out in the structure that is given.", "The ground state's bands, in r²SCAN, touch or overlap only slightly, and that functional can close a real gap."]}, "run_times": {"this_property": ["Our DFT code, r²SCAN single point with Bader charges (20 atoms, 288 k-points, spin-polarised): 38 s on 16 vCPUs (AMD EPYC)."]}}